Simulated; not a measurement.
{"formula": "SrRuZn3", "space_group": "C2/m", "property": "relaxed structure and formation energy", "method": {"name": "r²SCAN", "program": "dft", "known_error": "On alloys and other crystals with few anions or none in our tests, it missed measured formation enthalpies by 0.05 eV per atom and volumes by 1.5% on average. Its competing phases and elements may have used any of our builds. Put on one zero, their energies agreed within 0.13 meV per atom in nine of ten, but about one magnetic run in fifty ended in another state."}, "notes": ["A learned potential took the relaxation's first steps, and DFT finished it. No distortion of lower symmetry was looked for, except any that an order of spins or orbitals brings, so the crystal may be unstable against one.", "The hull is built from a list of measured and predicted phases of these elements, in the same method. Most of those were relaxed by a learned potential and then loosely by DFT, which in a few left the potential's cell as it was.", "In our tests the cohesive energies of 22 transition metals missed by 0.4 eV per atom on average, and a compound carries its elements' errors in proportion.", "The states at the Fermi level are averaged over about 0.1 eV.", "A label such as Zn1 counts that element's sites, in the structure's order.", "The formation energy is relative to fcc Sr (ferromagnetic in r²SCAN, unlike the real metal; the moments lower that metal by about 8 meV per Sr atom), hcp Ru and hcp Zn.", "Our list of phases has no other structure of this formula, so none was compared."], "values": {"formation_energy_eV_per_atom": -0.159, "energy_above_hull_meV_per_atom": 43, "cohesive_energy_eV_per_atom": 2.66, "band_gap_eV": 0.0, "states_at_fermi_level_per_eV_per_atom": 0.22, "unenhanced_sommerfeld_coefficient_mJ_per_K2_per_mol_of_atoms": 0.52, "density_g_per_cm3": 6.56, "volume_Å3_per_atom": 19.49, "magnetic_order": "none", "dimensions_of_bonding": 3, "is_polar": false, "nearest_neighbours_Å": {"Zn–Zn": 2.47, "Ru–Zn": 2.5, "Sr–Zn": 3.19}, "neighbours": {"Sr": "11 Zn at 3.19 to 3.45 Å, 3 Ru (1 at 3.47 and 2 at 3.54 Å) and 1 Sr at 3.62 Å", "Ru": "7 Zn at 2.50 to 2.62 Å, 1 Ru at 3.37 Å and 3 Sr (1 at 3.47 and 2 at 3.54 Å)", "Zn1": "2 Ru at 2.51 Å (180° apart), 6 Zn (2 at 2.97, 2 at 3.08 and 2 at 3.11 Å) and 4 Sr (2 at 3.20 and 2 at 3.29 Å)", "Zn2": "5 Zn (1 at 2.47, 2 at 2.72 and 2 at 3.08 Å), 2 Ru at 2.52 Å and 4 Sr (2 at 3.28 and 2 at 3.45 Å)", "Zn3": "3 Ru (1 at 2.50, 1 at 2.56 and 1 at 2.62 Å), 5 Zn (2 at 2.72, 2 at 2.97 and 1 at 3.15 Å) and 3 Sr (1 at 3.19 and 2 at 3.29 Å)"}, "lowest_mixture_of_other_formulas": [{"formula": "SrZn5", "space_group": "Pnma", "share_of_atoms": 0.4, "formation_energy_eV_per_atom": -0.26, "structure_is_from": "the Materials Project"}, {"formula": "SrZn2", "space_group": "Imma", "share_of_atoms": 0.4, "formation_energy_eV_per_atom": -0.246, "structure_is_from": "the Materials Project"}, {"formula": "Ru", "share_of_atoms": 0.2}], "energy_above_that_mixture_meV_per_atom": 43}, "structure": {"cell": {"a": 12.256, "b": 6.229, "c": 5.115, "beta": 93.2}, "sites": [["Sr", "4i", 0.1475, 0, 0.4981], ["Ru", "4i", 0.3935, 0, 0.1942], ["Zn", "4e", 0.25, 0.25, 0], ["Zn", "4g", 0, 0.1985, 0], ["Zn", "4i", 0.4008, 0, 0.6829]], "relaxed_in": "r²SCAN", "before_relaxation": {"source": "a calculated one from the Alexandria database", "space_group": "C2/m", "cell": {"a": 12.367, "b": 6.309, "c": 5.178, "beta": 92.05}, "sites": [["Sr", "4i", 0.1488, 0, 0.4998], ["Ru", "4i", 0.3919, 0, 0.1919], ["Zn", "4e", 0.25, 0.25, 0], ["Zn", "4g", 0, 0.1979, 0], ["Zn", "4i", 0.4022, 0, 0.6798]]}}, "notes_on_the_results": {"notes": ["No lower state came from starting with parallel or opposed spins.", "It has no gap, as the valence and conduction bands overlap, by at least 0.60 eV."]}, "run_times": {"relaxation_and_ground_state": ["The learned potential PET-MAD, first guess at the structure, which DFT may not use (10 atoms): 9 s on 4 vCPUs (Intel Xeon).", "r²SCAN single point, 4 runs (10 atoms): from 10 s (192 k-points, light settings) to 15 s (48 k-points, spin-polarised) on 4 vCPUs (AMD EPYC), summing to 49 s.", "r²SCAN single point, 9 runs: from 5 s (10 atoms, 160 k-points, spin-polarised, light settings) to 21 s (20 atoms, 120 k-points, spin-polarised, light settings) on 16 vCPUs (AMD EPYC), summing to 1.8 min.", "r²SCAN relaxation (10 atoms, 192 k-points, 7 steps): 16 s on 16 vCPUs (AMD EPYC).", "r²SCAN single point with band energies, 3 runs (10 atoms, 240 k-points): from 9 s (bands at 30 k-points) to 14 s (bands at 331 k-points) on 16 vCPUs (AMD EPYC), summing to 32 s.", "Together these used 45 vCPU-minutes."]}}